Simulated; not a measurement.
{"formula": "La4Ni3Pt", "space_group": "Pmm2", "property": "electric field gradients and quadrupole couplings", "method": {"name": "r²SCAN", "program": "our DFT code", "known_error": "These runs use's own PAW data, which differ from the ground state's."}, "notes": ["The gradients are for atoms at rest. Vzz is the tensor's principal value of largest size. A coupling is the size of eQVzz/h, for the isotope's tabulated quadrupole moment Q (Stone, IAEA, INDC(NDS)-0833, 2021). A site's number counts its element's sites in the structure's order.", "Spin–orbit coupling is left out, which can move the gradients at and beside Pt. In our tests it moved some heavy elements' by next to nothing, and Bi's in Bi₂Se₃ by over half.", "We haven't compared a gradient at Pt with measurement, so the known error doesn't cover it."], "values": {"sites": {"La1": {"Vzz_1e21_V_per_m2": 6.21, "asymmetry": 0.28, "isotope": "139La", "quadrupole_coupling_size_MHz": 31.0, "highest_NQR_line_MHz": 6.58}, "La2": {"Vzz_1e21_V_per_m2": 1.97, "asymmetry": 0.35, "isotope": "139La", "quadrupole_coupling_size_MHz": 9.8, "highest_NQR_line_MHz": 2.07}, "La3": {"Vzz_1e21_V_per_m2": 4.44, "asymmetry": 0.13, "isotope": "139La", "quadrupole_coupling_size_MHz": 22.1, "highest_NQR_line_MHz": 4.73}, "La4": {"Vzz_1e21_V_per_m2": -1.37, "asymmetry": 0.38, "isotope": "139La", "quadrupole_coupling_size_MHz": 6.84, "highest_NQR_line_MHz": 1.44}, "Ni1": {"Vzz_1e21_V_per_m2": 3.47, "asymmetry": 0.57, "isotope": "61Ni", "quadrupole_coupling_size_MHz": 13.6, "highest_NQR_line_MHz": 7.16}, "Ni2": {"Vzz_1e21_V_per_m2": -3.46, "asymmetry": 0.75, "isotope": "61Ni", "quadrupole_coupling_size_MHz": 13.5, "highest_NQR_line_MHz": 7.37}, "Ni3": {"Vzz_1e21_V_per_m2": 2.24, "asymmetry": 0.6, "isotope": "61Ni", "quadrupole_coupling_size_MHz": 8.79, "highest_NQR_line_MHz": 4.65}, "Pt": {"Vzz_1e21_V_per_m2": 20.4, "asymmetry": 0.03, "Vzz_axis": "along a"}}}, "structure": {"cell": {"a": 3.908, "b": 4.429, "c": 10.83}, "sites": [["La", "1a", 0, 0, 0], ["La", "1b", 0, 0.5, 0.2777], ["La", "1c", 0.5, 0, 0.5012], ["La", "1d", 0.5, 0.5, 0.7637], ["Ni", "1a", 0, 0, 0.7057], ["Ni", "1b", 0, 0.5, 0.5628], ["Ni", "1c", 0.5, 0, 0.2232], ["Pt", "1d", 0.5, 0.5, 0.0548]], "relaxed_in": "r²SCAN", "starting_structure": "a calculated one from the Alexandria database"}, "ground_state": {"method": "r²SCAN", "program": "our DFT code", "energy_above_hull_meV_per_atom": 7, "magnetic_order": "none"}, "notes_on_the_results": {"notes": ["By Löwdin's projections in our DFT code, Pt's d orbitals hold 8.99 electrons, and dxy + dx²−y² − (dxz + dyz)/2 − dz² is −0.02, with z along the axis of Vzz. These counts move charge from anions to cations, so they compare only between sites with like neighbours, and to about 0.03 electron. A positive imbalance makes Vzz more positive, but uneven p orbitals, which aren't counted, often outweigh it.", "The gradient at Pt is what is left of large parts that cancel.", "The gradient at Ni1, Ni2 and Ni3 is less sure than the known error says. In our repeats of gradients over 0.3 × 10²¹ V/m² that passed our other checks, our DFT code's and VASP's sizes differed by over a quarter at 17 of 48 sites of Ni, against 4% of the sites of most other elements.", "At La1, La2, La3, La4, Ni1, Ni2 and Ni3, a coarser mesh of k-points may change the gradient by up to a quarter, or by 0.04 × 10²¹ V/m² where it is small."]}, "run_times": {"this_property": ["Our DFT code, r²SCAN single point with electric field gradients (8 atoms, 2,160 k-points): 59 s on 16 vCPUs (Intel Xeon).", "Our DFT code, r²SCAN single point with electric field gradients on a coarser k-mesh as a check (8 atoms, 980 k-points): 82 s on 4 vCPUs (Intel Xeon).", "Our DFT code, r²SCAN single point (8 atoms, 480 k-points): 86 s on 4 vCPUs (AMD EPYC).", "Together these used 27 vCPU-minutes."]}}